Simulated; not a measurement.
{"formula": "Zr2Co", "space_group": "Pnma", "property": "orbital make-up of the electronic states", "method": {"name": "r²SCAN, with Löwdin's projections of the states", "program": "our DFT code", "known_error": "In our tests on 61 crystals, our DFT code and VASP agreed within 0.05 eV on a centre and 1 point on a share nine times in ten, but another choice of orbitals often changes a share by 10 to 60% of itself, and typically moves a centre by 0.1 eV, or by 0.3 for an early metal's d and 0.7 for a metal's p."}, "notes": ["Our DFT code projects the states on free atoms' orbitals, made orthogonal by Löwdin's method, and our own script averages over energy, so counts and shares are approximate.", "A shell's centre is the mean energy of the middle 80% of its filled states, over all its element's atoms, and its marks are the means around their 10% and 90% points. Its count includes its share of the bonds, so a formally empty shell has one too.", "Energies are from the Fermi level, and states are counted down to −12 eV, or −17 for Zr 4d. A shell may have gaps between its marks, so its centre is a mean and needn't be a level. Weight in a distant band can pull a mark far out, and the centre too.", "Densities of states are of both spins, and are converged to about 5%, except beside narrow peaks and in dips. Those at the Fermi level are averaged over about 0.1 eV, so beside a steep edge they take in its tail.", "The rest of the states lies in shells that aren't named, such as most elements' outer s, or in no orbital, as between the atoms. Most metals' empty p shells aren't projected on, so their neighbours' counts and shares take in part of that weight.", "The remaining notes are on the crystal's structure and ground state.", "r²SCAN puts the magnetic metals Cr, Fe and Co too low in energy beside many of their compounds, so one that has been made can seem unstable, most of all where that element is among its competing phases."], "values": {"filled_shells": {"Zr 4d": {"electrons_per_atom": 3.1, "centre_eV": -1.98, "lower_mark_eV": -3.5, "upper_mark_eV": -0.4}, "Co 3d": {"electrons_per_atom": 7.9, "centre_eV": -1.91, "lower_mark_eV": -2.8, "upper_mark_eV": -1.0}}, "states_at_the_fermi_level_per_eV_per_atom": 0.77, "mean_states_per_eV_per_atom_in_ranges_from_the_fermi_level": {"−1.5 to 0 eV": 0.95, "−0.3 to 0 eV": 0.78, "0 to 0.3 eV": 0.69, "0 to 1.5 eV": 1.12}, "shares_at_the_fermi_level_percent": {"Zr 4d": 58, "Co 3d": 23, "the rest": 18}, "states_at_the_fermi_level_per_eV_per_atom_of_its_element": {"Zr 4d": 0.68, "Co 3d": 0.53}}, "structure": {"cell": {"a": 6.414, "b": 4.433, "c": 7.833}, "sites": [["Zr", "4c", 0.0128, 0.25, 0.1694], ["Zr", "4c", 0.1474, 0.25, 0.5904], ["Co", "4c", 0.2469, 0.25, 0.919]], "relaxed_in": "r²SCAN", "starting_structure": "a calculated one from the Alexandria database"}, "ground_state": {"method": "r²SCAN", "program": "our DFT code", "energy_above_hull_meV_per_atom": 41, "magnetic_order": "none"}, "notes_on_the_results": {"notes": ["Within 1.5 eV of the Fermi level the density of states, per eV and atom and averaged over about 0.1 eV, is highest (2.05) at +1.05 eV. Within 1.5 eV of the Fermi level it is lowest (0.37) at +0.45 eV."]}, "run_times": {"this_property": ["Our DFT code, r²SCAN single point with density of states (12 atoms, 240 k-points, 1,350-point k-mesh for the density of states): 90 s on 16 vCPUs (Intel Xeon)."]}}